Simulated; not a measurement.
{"formula": "Rb3BeF5", "space_group": "I4/mcm", "property": "effective masses", "method": {"name": "r²SCAN without spin–orbit coupling or phonons, as the bare bands' conductivity masses, averaged over each edge's carriers at 300 K", "program": "The DFT code and BoltzTraP2 26.3.1", "known_error": "We have no test on bands as narrow as its holes', whose masses depend strongly on the functional, and whose real carriers often hop as small polarons, while in our tests the electrons' masses of 12 semiconductors were 8% off HSE06's."}, "notes": ["A carrier's mass is the harmonic mean over directions.", "The distance to the next band is the least at one k-point, among the states within 0.1 eV of the edge.", "The remaining notes are on the crystal's structure and ground state.", "The gap of a halide in r²SCAN is typically 25 to 35% too narrow, by our tests."], "values": {"electron_mass_mₑ": 0.5, "electron_masses_by_direction_mₑ": {"in the ab plane": 0.51, "along c": 0.49}, "electron_density_of_states_mass_mₑ": 0.5, "effective_density_of_conduction_states_at_300_K_per_cm3": 8.9e+18, "conduction_bottom_at": "Γ", "distance_to_the_next_conduction_band_eV": 2.22, "hole_mass_mₑ": 4.1, "hole_masses_by_direction_mₑ": {"in the ab plane": 3.3, "along c": 8.1}, "hole_density_of_states_mass_mₑ": 20, "effective_density_of_valence_states_at_300_K_per_cm3": 2.2e+21, "valence_top_at": "Γ", "distance_to_the_next_valence_band_eV": 0.0}, "structure": {"cell": {"a": 7.455, "c": 11.179}, "sites": [["Rb", "4a", 0, 0, 0.25], ["Rb", "8h", 0.1794, 0.6794, 0], ["Be", "4b", 0, 0.5, 0.25], ["F", "4c", 0, 0, 0], ["F", "16l", 0.1196, 0.6196, 0.3316]], "relaxed_in": "r²SCAN", "starting_structure": "a calculated one from the Alexandria database"}, "ground_state": {"method": "r²SCAN", "program": "dft", "energy_above_hull_meV_per_atom": 0, "magnetic_order": "none"}, "notes_on_the_results": {"notes": ["Two bands meet at the valence top, to within 5 meV."]}, "run_times": {"this_property": ["r²SCAN single point with band energies, 2 runs (18 atoms, 3×3×3 k-mesh): 4 s (bands at 2 k-points) and 21 s (bands at 27 k-points) on 4 vCPUs.", "r²SCAN single point with band energies, 5 runs (18 atoms, 3×3×3 k-mesh): from 5 s (bands at 83 k-points) to 15 s (bands at 260 k-points) on 16 vCPUs, summing to 52 s.", "BoltzTraP2, band interpolation and Boltzmann transport (18 atoms, 7 bands, 496 irreducible k-points): 13 s on 4 vCPUs (AMD EPYC).", "Together these used 16 vCPU-minutes."]}}